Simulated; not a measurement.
{"film": "amorphous In–Ga–Zn oxide (In:Ga:Zn = 2:3:1)", "defect": "one added H", "method": "Plane-wave PAW DFT in VASP 6.6.1, with the potentials In_d, Ga_d_GW, Zn, O and H, at 450 eV, in a periodic amorphous cell of about 72 metal atoms, made self-consistent at the one k-point (¼, ¼, ¼). Each run begins with a rough one in PBEsol, which in a charged cell gives a BRMIX warning, as it starts from neutral atoms. Every run is a single point at a structure that r²SCAN relaxed in our DFT code, in a cell that a learned potential had quenched. A defect's structure is a minimum from a search about one site. It needn't be the lowest there, nor its charge the stable one. The cell has one defect for about 100 O, and a uniform background cancels any charge. Its O are matched to the perfect film's by the least movement, which also names any vacant site, and a distance from the defect is from the nearest of that site and its H. The O K edge is the absorption of X-rays by one O's 1s electron, in the dipole approximation, as the mean of three polarisations. The cell is made self-consistent, without spin, with a whole 1s electron or half of one taken from that O and from the cell, in the meta-GGA r²SCAN or LAK. With that density held, the empty levels are found at four special k-points. A line's energy is its level, plus the cost in total energy of the whole hole in the same functional, plus one constant for each method, which puts crystalline ZnO's highest peak at 537.6 eV, the median of seven published spectra, which span 1.1 eV. Lines are Gaussians, 1 eV wide at half height, and there are no vibrations or excitations of a second electron. Everything is for 528 to 548 eV. The edge is where the cross-section first reaches 0.25 Mb, the mean energy is weighted by it, and a peak is a maximum that stands out by 3% of the highest. An initial-state shift is the depth of r²SCAN's 1s level with no hole, less the mean in the perfect cell. For that, the levels of the half of the atoms that lie furthest from the defect are aligned with the perfect cell's. The O is the hydroxyl's, or at a vacancy the one within 4 Å whose level the vacancy changes most, up or down. It's compared with the O at the same site of the perfect film. A film's spectrum would be the mean over all its O. The initial-state shifts aren't corrected for the charged defect's periodic images or background. In, Ga and Zn count as bonded to O within 2.65, 2.35 and 2.5 Å, and to H within 2.45, 2.2 and 2.25, and H to O within 1.3.", "film's_making": "The film is modelled by 8 cubic, periodic and stoichiometric cells of 174 atoms, with no surface and no hydrogen of their own. A learned potential cooled each from a melt, at 10 K/ps from 1,900 to 700 K, at no pressure. r²SCAN relaxed the cells to zero pressure, though a cube keeps a shear stress of about 1 GPa, and aged them: it put a vacancy (neutral, and +2) or a proton at each O, or a hydride beside each metal atom, relaxed, undid that and relaxed again, and kept any form that was over 0.04 eV lower with no O–O or metal–metal bond. A wider search can still find lower ones. A sputtered or ALD film isn't made so, and its structure may differ.", "known_errors": "At three sites in r²SCAN with a whole hole, a 3×3×3 mesh in place of the four k-points changed the cross-section by 1% on average, and moved the edge and peaks by at most 0.1 eV, though a faint peak can come or go. No larger cell was tried, and no second code has repeated a spectrum.", "lab_check": "Six measured peaks of crystalline β-Ga₂O₃, In₂O₃ and Mg(OH)₂ were compared with our nearest ones. On the scale that we had fixed beforehand, from the highest peaks of ZnO and MgO, r²SCAN's with a whole hole were 1.0 eV off on average, or 30% of the peaks' spacing, which misses our bar of 15%. That matched different peaks of MgO, so after seeing the spectra we set the scale here on ZnO alone. On it the miss is 0.5 eV (15%) with a whole hole in either functional, which is no fresh test. Half a hole does as well on the oxides, but gives no separate first peak in the hydroxide. The heights weren't checked, and we found no measured spectrum of a film like these or of a defect.", "series": "O K edges: added H atoms in amorphous In–Ga–Zn oxide (In:Ga:Zn = 2:3:1)", "cell": {"name": "cell 4, site 168", "atoms_with_no_defect": "In24 Ga36 Zn12 O102", "side_Å": 13.04, "film's_density_g/cm³": 5.81}, "charge": "+1", "hydrogen_is": "a hydroxyl", "atoms_within_4_Å_of_the_defect_or_described_below,_by_their_numbers_in_this_cell,_xyz_in_Å": "H 174: 0.00 0.00 0.00; O 81: 0.80 0.46 -0.35; O 104: -1.18 -1.13 1.04; O 162: -1.43 1.79 0.78; Ga 29: -1.50 0.40 2.00; In 21: 1.05 -0.78 -2.23; In 18: 0.29 2.60 -0.03; In 10: 2.57 -0.61 0.86; O 168: -0.82 -1.53 -2.45; O 100: 2.36 -1.65 -0.97; O 132: 1.46 -2.29 1.65; O 171: -2.95 -0.15 -1.19; Zn 64: -2.75 -1.63 -0.08; In 16: -0.49 -3.07 1.25; O 165: -0.48 0.82 3.44; In 19: -2.95 1.88 -0.78; O 105: -1.26 3.12 -1.54; O 139: 1.24 2.86 2.07; O 114: 0.77 0.66 -3.69; O 103: 3.54 1.26 0.73; O 87: 2.50 0.37 2.93", "about_this_form": ["The film doesn't go back once this defect is undone, so its changes include a lasting rearrangement."], "O": "atom 81", "is": "a hydroxyl's O", "neighbours_(and_how_many_O_each_metal_has)": "In at 2.23 Å (6 O), In at 2.26 Å (5 O), In at 2.40 Å (6 O); H at 0.984 Å", "from_the_defect_Å": 0.98, "in_the_perfect_film": "In at 2.02 Å (4 O), In at 2.08 Å (6 O), In at 2.18 Å (6 O)", "moved_from_there_Å": 0.39, "initial-state_shift_in_r²SCAN_eV": 0.86, "of_which_the_change_from_the_perfect_film_eV": 1.25, "absorption_in_the_perfect_film": {"cross-section_in_Mb_at_every_0.5_eV_from_528_eV": {"r²SCAN, whole hole": "0.00 0.00 0.00 0.00 0.03 0.11 0.25 0.40 0.59 0.86 1.03 0.94 0.67 0.54 0.53 0.52 0.53 0.59 0.65 0.72 0.72 0.61 0.52 0.47 0.49 0.50 0.45 0.38 0.34 0.35 0.37 0.37 0.41 0.45 0.48 0.47 0.43 0.40 0.38 0.36 0.37", "r²SCAN, half a hole": "0.00 0.00 0.00 0.01 0.04 0.12 0.24 0.39 0.59 0.82 1.07 1.08 0.85 0.71 0.64 0.61 0.65 0.70 0.78 0.87 0.79 0.71 0.63 0.62 0.65 0.64 0.55 0.44 0.40 0.40 0.41 0.45 0.50 0.54 0.54 0.50 0.46 0.44 0.41 0.42 0.44", "LAK, whole hole": "0.00 0.00 0.00 0.01 0.05 0.15 0.27 0.40 0.59 0.84 1.01 0.93 0.67 0.54 0.52 0.50 0.52 0.57 0.63 0.69 0.68 0.58 0.49 0.44 0.47 0.48 0.43 0.38 0.34 0.35 0.37 0.37 0.40 0.44 0.48 0.48 0.43 0.39 0.37 0.35 0.36"}, "peaks_in_eV_(and_Mb)": {"r²SCAN, whole hole": "533.1 (1.04), 537.7 (0.74), 540.3 (0.51), 545.1 (0.48)", "r²SCAN, half a hole": "533.2 (1.12), 537.5 (0.87), 540.2 (0.66), 544.7 (0.55)", "LAK, whole hole": "533.1 (1.02), 537.7 (0.71), 540.3 (0.49), 545.2 (0.49)"}, "edge_eV": {"r²SCAN, whole hole": 531.01, "r²SCAN, half a hole": 531.03, "LAK, whole hole": 530.91}, "mean_energy_eV": {"r²SCAN, whole hole": 538.42, "r²SCAN, half a hole": 538.52, "LAK, whole hole": 538.39}}, "absorption_with_the_defect": {"cross-section_in_Mb_at_every_0.5_eV_from_528_eV": {"r²SCAN, whole hole": "0.00 0.00 0.00 0.00 0.00 0.00 0.00 0.00 0.01 0.03 0.10 0.27 0.55 0.87 0.97 0.88 1.01 1.24 1.17 1.05 1.28 1.35 1.10 0.89 0.68 0.53 0.43 0.35 0.29 0.26 0.26 0.26 0.26 0.26 0.26 0.30 0.34 0.38 0.38 0.39 0.39", "r²SCAN, half a hole": "0.00 0.00 0.00 0.00 0.00 0.00 0.00 0.00 0.02 0.06 0.13 0.26 0.47 0.77 0.88 0.69 0.59 0.76 0.89 0.91 1.07 1.33 1.57 1.60 1.31 1.01 0.77 0.56 0.44 0.39 0.37 0.34 0.33 0.32 0.35 0.38 0.40 0.41 0.42 0.42 0.41", "LAK, whole hole": "0.00 0.00 0.00 0.00 0.00 0.00 0.00 0.00 0.00 0.03 0.09 0.24 0.50 0.85 1.05 0.98 1.05 1.29 1.19 0.99 1.15 1.26 1.06 0.87 0.69 0.53 0.43 0.35 0.28 0.25 0.25 0.26 0.26 0.26 0.27 0.29 0.34 0.38 0.39 0.39 0.40"}, "peaks_in_eV_(and_Mb)": {"r²SCAN, whole hole": "534.9 (0.98), 536.6 (1.25), 538.3 (1.38)", "r²SCAN, half a hole": "534.9 (0.89), 539.3 (1.63)", "LAK, whole hole": "535.0 (1.05), 536.6 (1.31), 538.4 (1.26)"}, "edge_eV": {"r²SCAN, whole hole": 533.46, "r²SCAN, half a hole": 533.47, "LAK, whole hole": 533.54}, "mean_energy_eV": {"r²SCAN, whole hole": 538.97, "r²SCAN, half a hole": 539.59, "LAK, whole hole": 538.96}}, "change_from_the_perfect_film_eV": {"edge": {"r²SCAN, whole hole": 2.45, "r²SCAN, half a hole": 2.45, "LAK, whole hole": 2.62}, "mean energy": {"r²SCAN, whole hole": 0.54, "r²SCAN, half a hole": 1.07, "LAK, whole hole": 0.58}}, "run_times": ["r²SCAN ground state, with core levels and field gradients, in VASP, 2 runs (174 to 175 atoms): 643 to 665 s each on 16 vCPUs (Intel Xeon).", "r²SCAN single point with a core hole, and its absorption at that density, in VASP, 2 runs (174 to 175 atoms): 2,482 to 4,360 s each on 16 vCPUs (AMD EPYC, Intel Xeon).", "r²SCAN single point with half a core hole, and its absorption at that density, in VASP, 2 runs (174 to 175 atoms): 2,426 to 2,502 s each on 16 vCPUs (AMD EPYC, Intel Xeon).", "LAK single point with a core hole, and its absorption at that density, in VASP, 2 runs (174 to 175 atoms): 2,064 to 3,330 s each on 16 vCPUs (AMD EPYC, Intel Xeon).", "LAK ground state, with core levels and field gradients, in VASP, 2 runs (174 to 175 atoms): 785 to 954 s each on 16 vCPUs (AMD EPYC)."]}